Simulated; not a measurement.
{"formula": "KAgNpS3", "space_group": "Cmcm", "property": "refractive index and optical absorption", "method": {"name": "r²SCAN by independent particles, moved to HSE06's gap, without excitons, local fields, phonons or spin–orbit coupling", "program": "dft", "known_error": "We have no test on magnets, and in our tests on 54 other crystals with direct gaps over 1.2 eV, it missed the refractive index measured below the gap by 3% on average."}, "notes": ["Spin–orbit coupling, which is left out, splits a partly filled f shell, and may change the gap and this spectrum markedly.", "The onsets share the error of HSE06's gap. We have no test on such magnets, and in our tests on four magnetic dioxides of actinides HSE06 missed the measured gap by 0.3 eV on average.", "Coordinates of k are in the reciprocal axes of the conventional cell.", "The remaining notes are on the crystal's structure and ground state.", "A partly filled 5f shell has several states in r²SCAN, and a calculation can end in one that is up to 0.1 eV per atom above the lowest, with another gap and another ranking of the magnetic orders.", "The ground state's moments on neptunium are the spins alone, without the orbital moments that spin–orbit coupling brings. The real moments on neptunium, and their order, may be quite different, or they may vanish.", "r²SCAN puts the filled 5f levels of neptunium too high and the empty ones too low, so the real gap may be much wider than r²SCAN's.", "With spin–orbit coupling a gap in r²SCAN is usually too narrow, so it needn't be nearer the real one than the gap without.", "r²SCAN can choose the wrong magnetic order, or give one to a crystal that really has none."], "caution": "The crystal's structure or ground state is in some doubt; see the notes after the results.", "structure": {"cell": {"a": 4.104, "b": 14.027, "c": 10.491}, "sites": [["K", "4c", 0, 0.2612, 0.25], ["Ag", "4c", 0, 0.5465, 0.25], ["Np", "4a", 0, 0, 0], ["S", "4c", 0, 0.9382, 0.25], ["S", "8f", 0, 0.3743, 0.5404]], "relaxed_in": "r²SCAN", "starting_structure": "a measured one from the Crystallography Open Database"}, "values": {"refractive_index_at_long_wavelengths": 2.4, "electronic_permittivity": 5.74, "refractive_index_at_589_nm": 2.82, "refractive_index_at_589_nm_by_polarisation": {"along a": 3.07, "along b": 2.33, "along c": 3.01}, "birefringence_at_long_wavelengths": 0.322, "birefringence_at_589_nm": 0.742, "abbe_number": null, "onset_of_direct_absorption_at_1_per_μm_eV": 2.06, "onset_above_band_gap_eV": 0.07, "onset_of_direct_absorption_at_10_per_μm_eV": 2.32, "direct_absorption_at_589_nm_per_μm": 2.2, "efficiency_of_an_ideal_solar_cell_0.5_μm_thick_by_direct_absorption_percent": 20.8}, "ground_state": {"method": "r²SCAN", "program": "dft", "energy_above_hull_meV_per_atom": 0, "magnetic_order": "ferromagnetic", "kind_of_order_is_decided_in_this_method": false}, "notes_on_the_results": {"notes": ["Every transition is moved up by 1.08 eV, which makes the least direct gap 1.99 eV, as in HSE06. That is also its band gap.", "The transition across r²SCAN's least direct gap, at a point near k = (0.43, 1, 0), is forbidden or nearly so: its Kane energy 2|p|²/m is under 0.01 eV. The first transition at that point whose mean Kane energy is 1 eV or more lies 2.18 eV higher.", "Some polarisation reaches 1 per μm at 2.04 eV, and at 2.28 eV all of them do, a spread of 0.25 eV. By axis, it is first reached at 2.04 eV along a, 2.28 eV along b and 2.11 eV along c.", "Up to 9 eV, the mean ε₂, smoothed, has peaks of 2.7 at 2.5 eV, 5.3 at 4.9 eV and 5.5 at 6.0 eV.", "Light of 589 nm lies above the direct gap, so the index there is the real part of a complex one, which we haven't tested and which can change fast with the wavelength. The mean index doesn't rise from 656 nm to 486, where it is 2.63 and 2.59, so it has no Abbe number.", "Sunlight (AM1.5G) offers 14.8 mA/cm² above the band gap of 1.99 eV, of which a film 500 nm thick on a mirror, with no reflection at its front, absorbs 13.4. With only the radiative loss of a perfect absorber with that gap, a film's efficiency would be 20.8%. That is as uncertain as the absorption near the edge.", "The shift exceeds the gap that it corrects, so the strength of the absorption near the edge is uncertain. Where that absorption is strong, the index is uncertain too, even at long wavelengths. In a magnet one shift for all transitions is crude, and those within an ion's own shell, which colour many such crystals, are missing. With Np, spin–orbit coupling could lower the edge by anything from almost nothing to about 1.2 eV, depending on which states form it. If p, d or f levels of Np form a band edge, spin–orbit coupling mixes them, which can brighten a weak or forbidden transition, though not one that parity forbids, and can shrink the spread between polarisations. r²SCAN misplaces the f levels of Np, so the transitions from or to them are unreliable.", "The remaining notes are on the crystal's structure and ground state.", "The magnetic order is undecided, since the lowest states are too close to rank with confidence."]}, "run_times": {"this_property": ["HSE06 single point with band energies, 2 runs (12 atoms, 24 k-points, bands at 5 k-points, spin-polarised): 4.1 to 4.6 min each on 16 vCPUs (AMD EPYC).", "PBEsol+U single point, 2 runs (12 atoms, 10 k-points, spin-polarised): 7 to 20 s each on 4 vCPUs (AMD EPYC).", "PBEsol+U search for the lowest filling of the orbitals (12 atoms, 10 k-points, spin-polarised, light settings): 1.8 min on 4 vCPUs (AMD EPYC).", "r²SCAN single point with independent-particle optics, 2 runs (12 atoms, 144 k-points, spin-polarised): 3.3 min (1 k-point for the optics, 43 empty bands) and 6.3 min (80 empty bands) on 16 vCPUs (AMD EPYC).", "Together these used 5.0 vCPU-hours."]}}